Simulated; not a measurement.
{"formula": "ZnV2O6", "space_group": "C2/m", "property": "point defect", "of": {"defect": "Li on Zn's site"}, "method": {"name": "r²SCAN supercell at one k-point, searched from several starting structures in PBEsol, corrected for its size, and set against HSE06's band edges", "program": "VASP 6.6.1, with our DFT code for the band edges and the permittivity, and pydefect 0.10.1 for the correction", "known_error": "Twenty-four acceptors' levels were 0.26 eV from measured ones on average, and mostly too deep; formation energies were 0.5 eV off for Schottky and Frenkel pairs, nearly all in halides, and a like calculation of neutral oxygen vacancies was 0.8 eV off."}, "notes": ["Charges from +3 to −1 were calculated, in a supercell of 72 atoms whose images lie 9.6 Å apart. There, at one mean-value k-point, away from Γ, VASP relaxed 22 defect structures with PBEsol, and then, with r²SCAN, the best at each charge that the defect held. A relaxation stops, often at its first step in the second functional, once it is predicted to gain under 4 meV more in the first or 8 meV in the second, and that gain is counted. One that runs out of steps may have up to 50 meV left. The size correction (after Kumagai and Oba) uses a static permittivity of 10 to 27 by axis.", "Each charge's spin was chosen in PBEsol, at a k-point that splits degenerate levels, so a higher one may be the true one. Only the nearest neighbours are listed, so longer bonds may be left out. In such a compound of V, HSE06's gap may be too wide as well as too narrow, and the levels' depths err with it. The edges' error also passes into the formation energies of charged states, and of those with a shallow or localised carrier.", "The remaining notes are on the crystal's structure and ground state.", "A measured crystal that otherwise matches it is reported with a distortion to a lower symmetry, which the calculated one lacks.", "In our tests on thirteen oxides of pentavalent V, the gap in r²SCAN was from 13% narrower than the measured one to 30% wider, and more often wider."], "caution": "Some of these results are doubtful; see the notes after them.", "values": {"host_band_gap_eV": 3.81, "stable_charges": [3, -1], "transition_levels": [{"charges": "+3/-1", "above_valence_band_eV": 1.18, "below_conduction_band_eV": 2.64}], "formation_energy_with_fermi_level_at_valence_band_top_eV": {"+3": -2.15, "+2": -0.47, "-1": 2.55}, "formation_energy_with_fermi_level_in_mid_gap_eV": 0.65, "growth_for_these_energies": {"favours_the_defect": "most", "chemical_potentials_from_elements_at_0_K_eV": {"Li": -3.5, "Zn": -2.58}, "in_equilibrium_with": ["O₂ gas at 1000 K and 1 bar", "solid Zn₂V₂O₇ from the Materials Project", "solid LiV₃O₈ from the Materials Project"]}, "unpaired_electrons": {"+3": 2, "-1": 0}}, "structure": {"cell": {"a": 9.265, "b": 3.478, "c": 6.632, "beta": 110.34}, "sites": [["Zn", "2a", 0, 0, 0], ["V", "4i", 0.1958, 0, 0.6607], ["O", "4i", 0.0379, 0, 0.7276], ["O", "4i", 0.3059, 0, 0.4325], ["O", "4i", 0.3458, 0, 0.8888]], "relaxed_in": "r²SCAN", "starting_structure": "a calculated one from the Materials Project"}, "ground_state": {"method": "r²SCAN", "program": "our DFT code", "energy_above_hull_meV_per_atom": 4, "magnetic_order": "none"}, "repeats": [{"of": "the study of a defect", "report": ["With r²SCAN, our DFT code recomputed the charge states that are stable or nearly so, on VASP's structures, with its own PAW files and elemental energies. The conditions of growth, the permittivity and HSE06's shift of the band edges weren't recomputed. Our DFT code's orbitals weren't examined, so VASP's runs decide which states count, and which of them move with a band edge. VASP's values are in brackets. Counting from the valence-band top, it has (+3/−1) at 1.22 eV (1.18 eV). The defect's formation energy in mid-gap is 0.66 eV (0.65 eV).", "The repeat doesn't remove any doubt that the notes give."], "run_times": {"this_calculation": ["Our DFT code, r²SCAN single point, 6 runs (72 atoms, 1 k-point): from 21 s (charged cell) to 38 s (spin-polarised, charged cell) on 4 vCPUs (AMD EPYC), summing to 2.7 min.", "pydefect, finite-size charge corrections, 5 runs: 2 s each on 4 vCPUs, summing to 10 s.", "Our DFT code, r²SCAN single point with band energies, 2 runs (9 atoms, 240 k-points): 12 s (bands at 18 k-points) and 12 s (bands at 26 k-points) on 4 vCPUs (AMD EPYC).", "Together these used 13 vCPU-minutes."]}}], "notes_on_the_results": {"notes": ["Aligned by the mean electrostatic potential, HSE06's valence-band top lies 0.71 eV below r²SCAN's, and its conduction-band bottom 0.53 eV above r²SCAN's, whose gap is 2.58 eV with the supercell's settings. Unless it is said below, a deep level stays put while those edges move, so its depth changes by that edge's shift.", "With r²SCAN, VASP also ran the states that are stable or nearly so in a larger supercell, of 144 atoms whose images lie 12.6 Å apart, but not every run there finished and came to rest. So they all keep the first cell's energies.", "The level (+3/−1) takes more than one electron at once (negative U), and there the charge +2 lies 0.50 eV higher, +1 lies 1.27 eV higher and 0 lies 0.79 eV higher with its hole self-trapped (and its self-interaction taken out).", "At a charge of −1, it has 6 O at 1.99 to 2.38 Å, where Zn had 6 O at 1.96 to 2.21 Å. At a charge of +3, with two unpaired electrons and 92% of the atoms' spin on two O, it has 5 O at 1.95 to 2.32 Å, where Zn had 6 O at 1.96 to 2.21 Å (of which 1 O is now 2.60 Å away), and lies 0.6 Å off the site, and one O atom has moved 1.6 Å off its site.", "These energies put the crystal 4 meV per atom above its competing phases of other formulas, which is within the functional's error, so it is taken as level with them, which narrows the chemical potentials' range or fixes them.", "These further numbers aren't settled. The distortion that traps the hole costs 0.91 eV, so that its light would peak at 2.52 eV.", "With the Fermi level at the valence-band top, the formation energy is 1.47 eV at a charge of +1 and 2.17 eV at 0. By these runs those charges are never stable.", "O₂ is taken as no richer than at 1000 K and 1 bar, and all else is at 0 K. With the Fermi level less than 0.72 eV above the valence-band top, or less than 1.26 eV below the conduction-band bottom, its energy is below zero, so it would form until it had pushed the Fermi level back."]}, "run_times": {"this_property": ["Our DFT code, r²SCAN single point (9 atoms, 108 k-points): 6 s on 4 vCPUs (AMD EPYC).", "Our DFT code, HSE06 single point with band energies (9 atoms, 108 k-points, bands at 6 k-points): 59 s on 16 vCPUs (AMD EPYC).", "Our DFT code, r²SCAN single point with band energies (9 atoms, 240 k-points, bands at 4 k-points): 9 s on 4 vCPUs (AMD EPYC).", "Our DFT code, r²SCAN DFPT Γ-point phonons, permittivity and Born charges with their ground state (9 atoms, 144 k-points, further k-points of its own for the field's response): 16 s on 16 vCPUs (AMD EPYC).", "pydefect, finite-size charge corrections, 33 runs: 1 to 4 s each on 4 vCPUs, summing to 74 s.", "Its runs, timed or not, include those on the perfect crystal, and any on an element, but not those behind its hull of competing phases."]}}